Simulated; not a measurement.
{"formula": "La5Ag4Zn", "space_group": "P4/mmm", "property": "surface energy and work function", "of": {"face": "(1 0 5)", "termination": "La5Ag4Zn, with La5Ag4Zn at 2.69 Å beneath it as cut"}, "method": {"name": "r²SCAN on a slab", "program": "dft", "known_error": "In our r²SCAN tests, work functions were 0.2 eV too low on average and up to 0.7 (37 faces of 16 crystals), and five elements' mean surface energies within 21% of measurement; compounds' are untested."}, "notes": ["The surface stress is rough: in our test on one face of a metal, it went from 0.8 to 1.9 N/m with the mesh and the thickness.", "The cut breaks 15.7 La–Ag (3.30 to 3.32 Å), 9.8 La–La (3.62 to 3.88 Å), 3.9 Ag–Ag (3.80 Å) and 3.9 La–Zn (3.24 Å) bonds per nm², for the two new faces together.", "The slab is bare and stoichiometric. A learned potential (PET-OMat) chose its cut and starting positions, from which r²SCAN relaxed it, with its middle held. A reconstruction may have been missed, and no other thickness was tried."], "structure": {"cell": {"a": 3.797, "c": 19.07}, "sites": [["La", "1a", 0, 0, 0], ["La", "2g", 0, 0, 0.2016], ["La", "2g", 0, 0, 0.4051], ["Ag", "2h", 0.5, 0.5, 0.1005], ["Ag", "2h", 0.5, 0.5, 0.3026], ["Zn", "1d", 0.5, 0.5, 0.5]], "relaxed_in": "r²SCAN", "starting_structure": "a calculated one from the Alexandria database", "slab": {"atoms": 40, "thickness_A": 10.8, "surface_cell": {"a": 3.8, "b": 26.91, "gamma": 90.0}}}, "values": {"surface_energy_J_per_m2": 0.86, "work_function_eV": 3.04, "tensile_surface_stress_averaged_over_directions_N_per_m": 0.8, "outer_atoms_move_out_from_slab_middle_A": {"La": -0.04, "Ag": -0.2, "Zn": -0.12}}, "ground_state": {"method": "r²SCAN", "program": "dft", "energy_above_hull_meV_per_atom": 5, "magnetic_order": "none"}, "run_times": {"this_property": ["The learned potential PET-OMat, first guess at the structure, which DFT may not use (10 atoms): 7 s on 4 vCPUs (AMD EPYC).", "The learned potential PET-OMat, screening and relaxations of candidate slabs, 3 runs (at most 112 atoms): from 23 s (1 face) to 2.9 min (15 faces) on 16 vCPUs, summing to 3.8 min.", "r²SCAN relaxation in a fixed cell, 5 runs (cell with vacuum): from 15 s (10 atoms, 100 k-points, 4 steps) to 1.8 min (40 atoms, 20 k-points, 4 steps) on 16 vCPUs (Intel Xeon), summing to 5.2 min.", "r²SCAN single point, 6 runs: from 19 s (10 atoms, 900 k-points) to 2.5 min (10 atoms, 1,125 k-points) on 16 vCPUs (Intel Xeon), summing to 7.0 min.", "r²SCAN single point, 2 runs (10 atoms, 225 k-points, cell with vacuum): 47 to 51 s each on 4 vCPUs (Intel Xeon).", "Together these used 4.4 vCPU-hours.", "These runs were for 5 cuts of its faces together."]}}